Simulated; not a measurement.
{"material": "amorphous Zr₀.₆Si₀.₄O₁.₇₁N₀.₁₉ on 4H-SiC", "family": "amorphous insulators on GaN and silicon carbide", "design": {"channel": "4H-SiC", "host": "Zr", "guest": "Si", "share": 0.4, "nitrogen": 0.1}, "what": "one cell of amorphous Zr₀.₆Si₀.₄O₁.₇₁N₀.₁₉", "formula": "Zr21N6O61Si14", "method": "Quenched from the melt with the learned potential PET-MAD, which also gave the vibrations, and relaxed with its cell in r²SCAN (our DFT code). The gap with vibrations is from one snapshot, so its difference from the gap at rest is noisy. A gap is at Γ. It passes over one filled level for every 20 anions, and up to as many empty ones that are spread over fewer than ten atoms. The optical permittivity is from r²SCAN in VASP.", "check_against_measurements": {"summary": "Barriers for holes were compared with 18 photoemission values from three groups, mostly of simple oxides on GaN. A change of insulator within one group's values was 0.63 eV off, against 1.03 eV for predicting no change, but among the metal oxides alone it was hardly better than predicting no change. Barriers for electrons failed the same check (1.6 eV off, no better than no change), and oxynitrides, the interface's own dipole and the other properties are unchecked.", "properties": {"barrier for holes": {"bar": "missed, with an error in a change of 0.63 eV, where 0.5 was allowed and predicting no change gives 1.03", "least_change_taken_as_resolved": "0.65 eV"}}, "failed": {"barrier for electrons": "an error in a change of 1.63 eV, against a bar of 0.50 and 1.60 for predicting no change"}}, "known_limit": "Against 12 measured cases on GaN and SiC, ten of this method's conduction edges were within about 0.8 eV, as often high as low. MgO's was about 3 eV too low, and that of an oxide of Al and Ti 1.5 eV too high. So a change in the barrier for electrons between insulators was no better than predicting none.", "caveats": ["By our own rule, a cell is partly crystallised if its cations' strongest Bragg peak is over half a perfect crystal's. Glassy ones have 0.15 to 0.4 of it, and some lie between.", "The hybrid's gaps of these glasses can miss those of real films by about 2 eV either way. Silica's is 9.9 eV against a measured 8.9 (Afanas'ev and Stesmans, 2000), and MgO's barriers on GaN are 2.3 eV for holes and 0.1 for electrons, against a measured 1.2 and 2.8 (Supardan and colleagues, 2019)."], "quench_ps": 13.8, "partly_crystallised": false, "density_g_cm3": 4.12, "optical_permittivity_zz": 3.688, "gap_ev": {"r2scan": 3.815, "hse06": 4.91, "dielectric_dependent_pbe0": 5.871, "dielectric_dependent_pbe0_with_vibrations": 5.844}, "cations": {"Si": {"anions_around": 4.071, "median_bond_angstrom": 1.645}, "Zr": {"anions_around": 6.381, "median_bond_angstrom": 2.137}}, "largest_force_left_ev_angstrom": 0.034, "structure_from_learned_potential": {"lattice_angstrom": [[11.148, 0.0, 0.0], [0.0, 11.148, 0.0], [0.0, 0.0, 11.148]], "sites_fractional": [["Si", 0.0334, 0.7632, 0.223], ["O", 0.4263, 0.6094, 0.7619], ["Zr", 0.9414, 0.0826, 0.1993], ["O", 0.338, 0.2646, 0.5684], ["Zr", 0.3471, 0.1972, 0.2193], ["O", 0.7881, 0.8463, 0.9884], ["O", 0.5599, 0.1287, 0.6098], ["Zr", 0.7129, 0.0697, 0.5322], ["O", 0.3062, 0.5055, 0.5964], ["O", 0.4546, 0.391, 0.8799], ["O", 0.9505, 0.4577, 0.2796], ["Si", 0.6389, 0.546, 0.9915], ["O", 0.6581, 0.1979, 0.1603], ["O", 0.8079, 0.6836, 0.8084], ["O", 0.5377, 0.4904, 0.0825], ["Zr", 0.2922, 0.7042, 0.3884], ["Zr", 0.6281, 0.8486, 0.9375], ["Zr", 0.5199, 0.5711, 0.603], ["Si", 0.0692, 0.9314, 0.8213], ["Si", 0.561, 0.11, 0.0981], ["O", 0.5675, 0.6647, 0.9415], ["O", 0.5234, 0.4694, 0.4539], ["O", 0.37, 0.1675, 0.7978], ["O", 0.8344, 0.3837, 0.4728], ["Zr", 0.9, 0.7101, 0.9593], ["O", 0.1081, 0.6074, 0.7204], ["O", 0.635, 0.9372, 0.7698], ["O", 0.3459, 0.587, 0.126], ["O", 0.5595, 0.3899, 0.6683], ["Si", 0.5825, 0.3634, 0.8125], ["O", 0.1605, 0.2166, 0.8816], ["Zr", 0.4643, 0.4994, 0.2673], ["Zr", 0.7996, 0.8437, 0.3629], ["Si", 0.1163, 0.1587, 0.4261], ["O", 0.4037, 0.708, 0.5326], ["O", 0.6538, 0.2061, 0.4056], ["O", 0.6892, 0.6111, 0.6236], ["Si", 0.2763, 0.7147, 0.1156], ["Si", 0.9264, 0.3424, 0.3666], ["O", 0.2134, 0.8995, 0.3849], ["Zr", 0.9267, 0.3242, 0.6182], ["O", 0.3227, 0.8358, 0.7403], ["N", 0.0393, 0.2841, 0.4515], ["Si", 0.0164, 0.1792, 0.9019], ["O", 0.0439, 0.0565, 0.3516], ["O", 0.6694, 0.4604, 0.877], ["N", 0.1537, 0.7226, 0.5227], ["O", 0.0015, 0.0618, 0.8158], ["Zr", 0.511, 0.2893, 0.5082], ["Zr", 0.3161, 0.289, 0.9481], ["O", 0.8217, 0.1726, 0.6131], ["O", 0.915, 0.6837, 0.5894], ["N", 0.3271, 0.8261, 0.2099], ["O", 0.8288, 0.9553, 0.2265], ["O", 0.9228, 0.7025, 0.1567], ["Zr", 0.2151, 0.4054, 0.4868], ["O", 0.7624, 0.579, 0.0571], ["O", 0.9512, 0.2929, 0.8417], ["O", 0.4377, 0.937, 0.9157], ["Zr", 0.3886, 0.5677, 0.9398], ["Si", 0.8224, 0.6088, 0.6849], ["O", 0.4908, 0.0443, 0.2114], ["N", 0.9003, 0.48, 0.7085], ["O", 0.621, 0.0389, 0.9887], ["O", 0.2406, 0.4589, 0.9036], ["O", 0.4501, 0.3092, 0.3233], ["O", 0.5952, 0.8272, 0.1254], ["O", 0.6274, 0.2299, 0.8322], ["Zr", 0.8086, 0.5529, 0.233], ["O", 0.1454, 0.0818, 0.5515], ["Si", 0.049, 0.6253, 0.5832], ["Si", 0.7109, 0.2649, 0.2775], ["O", 0.9879, 0.7893, 0.3592], ["Si", 0.2159, 0.9294, 0.2397], ["N", 0.8605, 0.2315, 0.2798], ["Zr", 0.5161, 0.8591, 0.2638], ["O", 0.0201, 0.8268, 0.9042], ["O", 0.2371, 0.0591, 0.1874], ["O", 0.2359, 0.2154, 0.3672], ["Zr", 0.2758, 0.6796, 0.6738], ["O", 0.8656, 0.9413, 0.5027], ["O", 0.2019, 0.9664, 0.8765], ["Zr", 0.2266, 0.1819, 0.6909], ["O", 0.0831, 0.8951, 0.1759], ["O", 0.2733, 0.3182, 0.1181], ["O", 0.0723, 0.8903, 0.6824], ["N", 0.2886, 0.7405, 0.9655], ["O", 0.9859, 0.1454, 0.0381], ["O", 0.1538, 0.6813, 0.2038], ["O", 0.1232, 0.3242, 0.6697], ["Si", 0.3143, 0.8697, 0.8815], ["O", 0.7442, 0.6748, 0.3374], ["O", 0.6383, 0.9218, 0.4009], ["Zr", 0.5379, 0.0766, 0.8099], ["O", 0.2937, 0.5198, 0.3539], ["O", 0.4775, 0.6745, 0.3124], ["O", 0.9962, 0.553, 0.9601], ["Zr", 0.0506, 0.4579, 0.8331], ["O", 0.0638, 0.5034, 0.5081], ["O", 0.4481, 0.1891, 0.0461], ["Zr", 0.06, 0.8988, 0.5066], ["O", 0.6874, 0.4107, 0.2629]]}, "structure_after_r2scan": {"lattice_angstrom": [[11.256, 0.02, 0.241], [0.02, 11.075, 0.492], [0.241, 0.492, 10.919]], "sites_fractional": [["Si", 0.0243, 0.7697, 0.217], ["O", 0.4332, 0.6129, 0.7452], ["Zr", 0.9324, 0.068, 0.2189], ["O", 0.3384, 0.2558, 0.5732], ["Zr", 0.356, 0.191, 0.232], ["O", 0.8032, 0.8564, 0.9737], ["O", 0.5585, 0.1443, 0.6307], ["Zr", 0.7293, 0.0639, 0.5913], ["O", 0.299, 0.4994, 0.5978], ["O", 0.4578, 0.4015, 0.8831], ["O", 0.953, 0.4481, 0.2681], ["Si", 0.6428, 0.5593, 0.982], ["O", 0.6653, 0.1871, 0.1657], ["O", 0.8095, 0.6998, 0.8046], ["O", 0.5361, 0.5004, 0.075], ["Zr", 0.277, 0.6971, 0.3785], ["Zr", 0.6443, 0.8569, 0.9299], ["Zr", 0.5265, 0.5835, 0.5825], ["Si", 0.0747, 0.9355, 0.8177], ["Si", 0.5669, 0.1099, 0.1024], ["O", 0.5715, 0.6783, 0.9218], ["O", 0.5193, 0.4742, 0.4439], ["O", 0.3673, 0.18, 0.8146], ["O", 0.8376, 0.3809, 0.4754], ["Zr", 0.9086, 0.714, 0.9545], ["O", 0.1068, 0.6037, 0.7329], ["O", 0.6677, 0.9761, 0.7575], ["O", 0.3368, 0.5919, 0.117], ["O", 0.5656, 0.4053, 0.6649], ["Si", 0.5864, 0.3794, 0.813], ["O", 0.1493, 0.2356, 0.9111], ["Zr", 0.4475, 0.4917, 0.2572], ["Zr", 0.7813, 0.821, 0.3937], ["Si", 0.1151, 0.1479, 0.4402], ["O", 0.3933, 0.7055, 0.5115], ["O", 0.6526, 0.1991, 0.4185], ["O", 0.6929, 0.6348, 0.615], ["Si", 0.2699, 0.7227, 0.1002], ["Si", 0.927, 0.3316, 0.3675], ["O", 0.2059, 0.8892, 0.3764], ["Zr", 0.9349, 0.334, 0.6233], ["O", 0.3235, 0.8338, 0.7054], ["N", 0.0394, 0.2762, 0.4563], ["Si", 0.0108, 0.182, 0.9108], ["O", 0.0408, 0.0477, 0.3726], ["O", 0.6735, 0.4757, 0.8687], ["N", 0.1442, 0.7077, 0.523], ["O", 0.0216, 0.0746, 0.8165], ["Zr", 0.514, 0.2919, 0.5102], ["Zr", 0.3168, 0.2961, 0.9551], ["O", 0.8354, 0.1771, 0.642], ["O", 0.9189, 0.7065, 0.5792], ["N", 0.3197, 0.8291, 0.191], ["O", 0.8146, 0.9447, 0.2488], ["O", 0.9216, 0.7064, 0.1497], ["Zr", 0.2148, 0.3941, 0.495], ["O", 0.7592, 0.5917, 0.0506], ["O", 0.9449, 0.2983, 0.8436], ["O", 0.4479, 0.933, 0.8747], ["Zr", 0.3974, 0.576, 0.935], ["Si", 0.8202, 0.6288, 0.6822], ["O", 0.491, 0.0371, 0.2196], ["N", 0.9153, 0.5068, 0.6958], ["O", 0.6172, 0.0361, 0.991], ["O", 0.2442, 0.4668, 0.9031], ["O", 0.4526, 0.3039, 0.3297], ["O", 0.599, 0.8168, 0.1117], ["O", 0.6309, 0.2451, 0.844], ["Zr", 0.8096, 0.545, 0.2309], ["O", 0.1525, 0.0735, 0.5689], ["Si", 0.0323, 0.6038, 0.5995], ["Si", 0.7137, 0.2529, 0.283], ["O", 0.977, 0.7862, 0.3559], ["Si", 0.2125, 0.9329, 0.2281], ["N", 0.8617, 0.2204, 0.2921], ["Zr", 0.511, 0.8429, 0.2537], ["O", 0.0415, 0.8346, 0.9262], ["O", 0.2381, 0.0694, 0.1786], ["O", 0.2357, 0.2036, 0.372], ["Zr", 0.2722, 0.6693, 0.6673], ["O", 0.8415, 0.9366, 0.5177], ["O", 0.2164, 0.9774, 0.833], ["Zr", 0.2249, 0.1657, 0.7068], ["O", 0.0768, 0.9084, 0.1729], ["O", 0.3047, 0.3352, 0.1302], ["O", 0.0492, 0.8829, 0.69], ["N", 0.291, 0.7464, 0.9444], ["O", 0.963, 0.1324, 0.0442], ["O", 0.145, 0.6891, 0.192], ["O", 0.1246, 0.3115, 0.6756], ["Si", 0.3248, 0.8703, 0.8439], ["O", 0.7523, 0.6519, 0.348], ["O", 0.6117, 0.8603, 0.3998], ["Zr", 0.5363, 0.0996, 0.8159], ["O", 0.2814, 0.5111, 0.3494], ["O", 0.4638, 0.6635, 0.2951], ["O", 0.9889, 0.5438, 0.9677], ["Zr", 0.0607, 0.4515, 0.8507], ["O", 0.0613, 0.4914, 0.516], ["O", 0.4565, 0.1914, 0.0473], ["Zr", 0.0486, 0.8757, 0.5083], ["O", 0.6936, 0.3998, 0.2555]]}, "run_times": ["r²SCAN and HSE06 on the channel's crystal in our DFT code (8 atoms): 8 s on 16 vCPUs (Intel Xeon).", "melt, quench and vibrations of the glass with PET-MAD, 6 runs (102 atoms): 2,587 to 2,703 s each on 4 vCPUs (AMD EPYC).", "r²SCAN relaxation of the glass in our DFT code, 6 runs (102 atoms): 166 to 780 s each on 16 vCPUs (AMD EPYC, Intel Xeon).", "levels of the glass in our DFT code, once with HSE06 and twice with dielectric-dependent PBE0, 6 runs (102 atoms): 200 to 334 s each on 16 vCPUs (AMD EPYC, Intel Xeon).", "melt and quench of the insulator on the channel with PET-MAD, 10 runs (281 atoms): 1,147 to 3,173 s each on 16 vCPUs (AMD EPYC).", "r²SCAN relaxation of the stack in our DFT code, 10 runs (377 atoms): 172 to 759 s each on 16 vCPUs (AMD EPYC, Intel Xeon)."]}